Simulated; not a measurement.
{"fragment": "CH3CHCH2", "formula": "C3H6", "face": "Cu(111)", "about": "Part of a network of reactions for the thermal atomic layer deposition of Cu on itself. The slab was cut from the crystal at rev-vdW-DF2's lattice (a = 3.608 Å), and is 6.2 Å thick, with its lowest 50% of atoms held. In rev-vdW-DF2's tests of this slab with Cl, CO and an adatom, a finer k-mesh than the energies' moved an energy of adsorption by up to 0.02 eV (1.4%), a wider cell (where the site was the same) by 0.03 eV (2.2%), and more held layers by 0.04 eV (3.0%), where the percentages are of those energies' mean size.", "method": "Plane-wave PAW DFT. rev-vdW-DF2 made the structures and vibrations, from starts that learned potentials proposed, and r²SCAN+rVV10, optB88-vdW and RPBE are single points on those structures. optB88-vdW is close kin to rev-vdW-DF2, so their agreement shows little, and RPBE has no dispersion, so it binds large fragments too weakly. A star marks what is adsorbed. Each fragment is alone in its cell on a clean face, where a film that grows is crowded and rough. Energies are electronic, with no zero-point energy unless they say so. The slab is Cu64, with its lowest 32 atoms held, in a cell of 0.90 nm² by 22.5 Å, with a dipole correction. Its k-mesh is 2×2 shifted for structures and 4×4 shifted for energies, which are extrapolated from a Gaussian smearing of 0.2 eV. Each energy had a search for lower electronic states. rev-vdW-DF2's also tested for a magnet, and the other methods have spin only where it found one. Free molecules and solids were relaxed in rev-vdW-DF2 too, in cells and meshes of their own, and each method has one cutoff for them and the slab. Atoms count as bonded within 1.22 times the sum of their covalent radii plus 0.1 Å, and hollows of different stacking aren't told apart. Wavenumbers are with the slab held still, so by the reduced mass the stretch of a bond to one of its atoms is too low, by up to about half where that atom is much the lighter.", "search": "The learned potential PET-MAD relaxed 112 starts, which were made by docking it at random sites. It then tried 64 changes to the lowest. Another learned potential relaxed 144 more starts. DFT relaxed 4 of the proposed structures.", "known_errors": ["Against 9 binding energies of H, O and small molecules on Ru, Rh and Ir, derived from measurements, the mean absolute error was 0.33 eV (29% of the mean size) in rev-vdW-DF2, 0.49 (43%) in r²SCAN+rVV10, 0.33 (29%) in optB88-vdW and 0.29 (25%) in RPBE. In rev-vdW-DF2, all of them were too strong. RPBE's error is mostly that of NH₃ and two alkanes, which it binds too weakly or not at all. In rev-vdW-DF2, 7 differences between them of over 0.2 eV (0.61 on average) were 25% off, and 100% had the right sign. So rev-vdW-DF2 missed our pass mark (0.2 eV and 25%, with differences under 50% off and 85% right in sign). Trends between faces are barely tested. No measured case had a halogen, a precursor or a large ligand, or was on Mo or a compound.", "A random 75 early fragments were searched again, about three times as hard and from another seed. In rev-vdW-DF2 that found a state over 0.1 eV lower (3% of a mean formation energy) in 6 of them, by at most 0.8 eV. The larger ones among them had had about 50 to 65 starts on PET-MAD, where later ones have 112."], "adsorption_energy_eV": {"reaction": "CH3CHCH2(g) → CH3CHCH2*", "rev-vdW-DF2": -0.44, "r²SCAN+rVV10": -0.67, "optB88-vdW": -0.47, "RPBE": 0.37, "range": "1.04 eV, 213% of their mean size (0.23 eV without RPBE)", "signs": "differ, but only by RPBE's"}, "formation_energy_eV": {"reaction": "3 CH4(g) → CH3CHCH2* + 3 H2(g)", "rev-vdW-DF2": 2.4, "r²SCAN+rVV10": 2.5, "optB88-vdW": 2.33, "RPBE": 3.41, "range": "1.08 eV, 41% of their mean size (0.17 eV without RPBE)", "signs": "agree"}, "desorption": {"about": "Whole, by detailed balance with an ideal gas, assuming that every collision sticks with no barrier, on 15 sites a nm². It may react sooner. The adsorbate's atoms vibrate harmonically on a rigid slab, with imaginary modes and those under 50 cm⁻¹ raised to that, which understates the entropy of what is loosely bound.", "°C": [200, 300, 400], "rev-vdW-DF2_zero_point_change_on_adsorbing_eV": 0.02, "free_energy_of_adsorption_at_10_Pa_eV": {"rev-vdW-DF2": [0.76, 1.0, 1.23], "r²SCAN+rVV10": [0.53, 0.77, 1.0], "optB88-vdW": [0.72, 0.96, 1.2]}, "log10_rate_constant_per_s": {"rev-vdW-DF2": [12.2, 12.8, 13.3], "r²SCAN+rVV10": [9.7, 10.8, 11.5], "optB88-vdW": [11.8, 12.5, 13.0], "range": [2.5, 2.0, 1.8]}, "unbound_at_this_structure_or_too_weakly_bound_for_a_rate_in": ["RPBE"]}, "in_rev-vdW-DF2": {"bonded": "C to 1 Cu", "bonds_to_the_slab_Å": {"C1–Cu(s)": [2.3]}, "own_bonds_Å": {"C1–H2": 1.09, "C1–H3": 1.09, "C1–C4": 1.37, "C4–H5": 1.1, "C4–C6": 1.5, "C6–H7": 1.1, "C6–H8": 1.1, "C6–H9": 1.1}, "bader_charge_e": 0.02, "bader_charges_e": {"C1": -0.12, "H2": 0.04, "H3": 0.04, "C4": -0.06, "H5": 0.04, "C6": 0.02, "H7": 0.01, "H8": 0.01, "H9": 0.02}, "work_function_eV": {"clean": 5.02, "with_it": 4.2}, "d_band_centre_of_the_bonded_atoms_when_clean_eV": -2.44, "largest_move_of_a_slab_atom_Å": 0.22, "wavenumbers_cm-1": "42 60 74 103 181 204 295 406 642 880 890 902 956 1002 1152 1251 1349 1378 1408 1426 1540 2910 2958 3000 3013 3024 3099", "structure_Å": "C1 0.00 0.00 2.38; H2 0.00 1.09 2.33; H3 -0.96 -0.49 2.56; C4 1.17 -0.69 2.55; H5 2.11 -0.13 2.54; C6 1.23 -2.11 3.02; H7 0.29 -2.65 2.85; H8 2.05 -2.68 2.55; H9 1.44 -2.11 4.11; Cu(s) 0.61 -0.48 0.22"}, "run_times": ["a search for a fragment's poses with the learned potential PET-MAD (73 atoms): 384 s on 16 vCPUs (AMD EPYC).", "relaxations with a learned potential, and not DFT (73 atoms): 13 s on one shared H100.", "rev-vdW-DF2 relaxation of a slab, 5 runs (64 to 73 atoms): 33 to 558 s each on 16 vCPUs (AMD EPYC, Intel Xeon).", "rev-vdW-DF2 single point on a slab, with a search for lower electronic states, 3 runs (64 to 73 atoms): 61 to 387 s each on 16 vCPUs (AMD EPYC, Intel Xeon).", "r²SCAN+rVV10 single point on a slab, with a search for lower electronic states, 2 runs (64 to 73 atoms): 156 to 164 s each on 16 vCPUs (AMD EPYC).", "optB88-vdW single point on a slab, with a search for lower electronic states, 2 runs (64 to 73 atoms): 51 s each on 16 vCPUs (AMD EPYC).", "RPBE single point on a slab, with a search for lower electronic states, 2 runs (64 to 73 atoms): 42 to 56 s each on 16 vCPUs (AMD EPYC).", "rev-vdW-DF2 force constants of an adsorbate by finite differences in the DFT code, 2 runs (73 atoms): 569 to 778 s each on 16 vCPUs (Intel Xeon)."]}